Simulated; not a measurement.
{"material": "I4/mcm TiSb₂(110) on R-3c InF₃(11-20)", "family": "metals on semiconductors and insulators", "design": {"substrate": "InF3", "film": "TiSb2", "fit": 1}, "method": "One abrupt interface between two stoichiometric slabs in vacuum, at 0 K, with the film strained to the substrate. Indices are on the axes of each space group's standard setting. Each crystal was relaxed beforehand in r²SCAN+rVV10 in VASP. The learned potential PET-MAD ranked its faces and endings, and with D3 chose the arrangement, and but for magnetic metals and some other magnets set the film's thinning and inner displacements and each slab's far face, which DFT holds as they are. r²SCAN+rVV10 in our DFT code (PAW, 480 eV, dipole correction) relaxed up to 6 Å on each side of the interface, and the same atoms of each slab alone, for up to three pairs of endings. The values are those of the pair with the highest work of separation less the cost of its two cuts, which is the potential's less what the bare slabs gain in DFT. Band edges are those of the unstrained bulk crystals in HSE06, plus any spin–orbit shift from r²SCAN in VASP, lined up by the atoms' potentials in each slab's middle, and followed to the interface along any field there.", "check_against_measurements": {"summary": "The barriers were compared with published measurements on 249 pairs, whatever face was measured and with a pair's two barriers related by its measured gap, and were 0.45 eV off for electrons and 0.53 for holes (root mean square), with the largest misses on wide gaps. Their differences between two substrates under one metal beat predicting none, though for electrons only narrowly without the gaps of over 5 eV, but those between two metals on one substrate didn't: they were 0.44 eV off against 0.38, though 70% of those measured at 0.2 eV or more had the right sign. The works were compared with those of 62 pairs, mostly from liquid drops on ceramics or glass and then raised by 28% (the median by which the solid metals' calculated surface energies exceed their liquids' measured surface tensions), and were 0.76 J/m² too high on average, most of all on nitrides, SiC and diamond, and their differences were worse than predicting none (1.04 against 0.54 J/m²). The dipole is unchecked. Where two metals' barriers were calculated to differ by 0.65 eV or more, the measured difference was typically a third of that, so a ranking of metals is the calculation's, and may not hold in real contacts. The 25 electron barriers that were calculated at 0.6 eV or less, with 1.5 eV or more for holes, were 0.5 eV too low on average. About a fifth of the library was added after this comparison: most of its magnets, ordered alloys and semimetals, every crystal of over 24 atoms, and those with Pr, Nd or a noble gas. Eleven electron barriers with those metals, seven of them Cr's, were then 0.77 eV off, or 0.43 without Cr on BN, which was 2.2 eV too low. Three more were stopped unfinished.", "properties": {"electron barrier": {"bar": "missed, with an error in a change of substrate of 0.63 eV, against a bar of 0.40 and 1.31 for predicting no change", "least_change_taken_as_resolved": "0.65 eV"}, "hole barrier": {"bar": "missed, with an error in a change of substrate of 0.80 eV, against a bar of 0.40 and 1.71 for predicting no change", "least_change_taken_as_resolved": "0.8 eV"}}, "failed": {"a barrier's change between two metals on one substrate": "an error of 0.44 eV, against a bar of 0.40 and 0.38 for predicting no change", "work of separation": "an error in a change of 1.04 J/m², against a bar of 0.45 and 0.54 for predicting no change"}}, "known_limit": "Against measurements of liquid metals on crystals with a gap, this method's works of separation did worse than predicting no change. They are those of ideal, clean faces, and can be many times the measured ones, above all on diamond, SiC and nitrides. Our DFT code often warns that a k-mesh, which is shifted off Γ, lacks the crystal's symmetry. For 107 bulk crystals with that warning, the HSE06 gaps were within 0.1 eV of VASP's. Its effect on the slabs is untested.", "warnings": ["Nothing tests how far the two crystals would react in time, or whether this interface could be grown. Other faces, endings or oxygen contents can give very different values."], "caution": "Some of these results are doubtful; see the notes after them.", "substrate": {"formula": "InF3", "space_group": "R-3c", "lattice_lengths_A": [5.083, 5.083, 14.821], "face": "(11-20)", "cells_in_the_ending": 1, "outer_planes_before_relaxing": "F₂, F at 0.9 Å, In₂ at 1.7 Å, F₃ at 2.5 Å (the cut goes through a plane of F₃, and leaves it partly filled, with F₂)", "on_the_relaxed_bare_face": "each element's outermost atom lies at a depth of 0.0 Å for F and 1.7 Å for In", "hse06_gap_eV": 6.44, "r2scan_rvv10_gap_without_spin_orbit_coupling_eV": 5.04, "spin_orbit_coupling_included": true, "bare_ionisation_energy_eV": 12.06, "bare_electron_affinity_eV": 5.63}, "film": {"formula": "TiSb2", "space_group": "I4/mcm", "lattice_lengths_A": [6.677, 6.677, 5.785], "face": "(110)", "cells_in_the_ending": 1, "outer_planes_before_relaxing": "Sb, Ti₂ at 0.9 Å, Sb at 1.9 Å", "on_the_relaxed_bare_face": "each element's outermost atom lies at a depth of 0.0 Å for Sb and 1.1 Å for Ti", "note": "The lattice lengths are the unstrained crystal's, and the bare levels the strained film's.", "bare_work_function_eV": 4.66}, "fit": "3 cells of TiSb₂(110) on 2 of InF₃(11-20), with [1-1-1] along [1-10-1], in 87.0 Å² and 182 atoms; the film is strained by +4.6% and +1.5% in the plane and −1.4% along its normal", "values": {"electron_barrier_eV": 0.13, "hole_barrier_eV": 6.31, "work_of_separation_J_per_m2": 2.0, "shortest_distance_across_A": 1.95, "interface_dipole_eV": -1.1}, "standard_errors": {"electron_barrier_eV": 0.2, "hole_barrier_eV": 0.2, "interface_dipole_eV": 0.2}, "definitions": {"electron_barrier_eV": "The substrate's conduction edge less the Fermi level.", "hole_barrier_eV": "The Fermi level less the substrate's valence edge.", "work_of_separation_J_per_m2": "The energy to part the interface into two relaxed slabs, with the film still strained.", "shortest_distance_across_A": "The shortest distance between an atom of the substrate and one of the film.", "interface_dipole_eV": "How far joining raises the film's levels against the substrate's, from where a common vacuum level puts them.", "standard_errors": "Rough allowances for tied endings, a field in a slab, charge in r²SCAN's bands or a semimetal's gap on the k-mesh. They aren't statistical, and leave out the method's own error."}, "search": ["the learned potential PET-MAD, with D3's dispersion, relaxed 32 placings of 2 pairs of endings, and has a work of separation of 2.19 J/m² for this one", "InF₃ ends, before relaxing and in one cell of its face, in F₂, F at 0.9 Å, In₂ at 1.7 Å, F₃ at 2.5 Å (the cut goes through a plane of F₃, and leaves it partly filled, with F₂)", "TiSb₂ ends, before relaxing and in one cell of its face, in Sb, Ti₂ at 0.9 Å, Sb at 1.9 Å"], "other_endings": [], "bonding": "shortest distance across 1.95 Å (Ti–F, the film's atom first); contacts within 1.17 times their covalent radii and 0.7 Å of both atoms' shortest: Ti–F 12.6 per nm² at 1.95–2.26 Å, Sb–In 2.3 per nm² at 2.77–2.90 Å", "structure": {"cell_A": [[5.746, 0.0, 0.0], [2.501, 15.138, 0.0], [0.0, 0.0, 48.0]], "symbols": "F F F In In F F F F F F In In F F F F F F In In F F F F F F In In F F F F F F In In F F F F F F In In F F F F F F In In F F F F F F In In F F F F F F In In F F F F F F In In F F F F F F In In F F F F F F In In F F F F F F In In F F F F F F In In F F F F F F In In F F F F F F In In F F F Sb Sb Sb Ti Ti Sb Sb Sb Sb Ti Ti Sb Sb Sb Sb Ti Ti Sb Sb Sb Sb Ti Ti Sb Sb Sb Sb Ti Ti Sb Sb Sb Sb Ti Ti Sb Sb Sb Sb Ti Ti Sb Sb Sb Sb Ti Ti Sb Sb Sb Sb Ti Ti Sb", "substrate_atoms": 128, "positions_from_the_learned_potential_A": [[3.53, 0.51, 6.76], [2.77, 3.13, 6.87], [3.81, 5.66, 7.92], [4.29, 7.57, 8.55], [3.33, 3.78, 8.6], [3.22, 1.87, 9.46], [1.59, 4.41, 9.52], [6.03, 6.96, 9.49], [3.03, 7.1, 10.13], [4.58, 4.27, 10.18], [0.32, 1.9, 10.38], [6.33, 3.79, 11.21], [1.29, 7.58, 11.18], [6.68, 5.69, 11.97], [3.98, 0.56, 12.08], [2.4, 3.23, 12.07], [5.27, 3.18, 12.86], [1.12, 0.6, 12.83], [3.81, 5.68, 12.95], [4.12, 7.57, 13.75], [3.5, 3.78, 13.75], [3.19, 1.89, 14.56], [1.71, 4.38, 14.62], [5.92, 6.97, 14.62], [3.04, 6.97, 15.43], [4.58, 4.38, 15.43], [0.31, 1.89, 15.49], [0.63, 3.78, 16.29], [1.25, 7.57, 16.29], [0.94, 5.68, 17.1], [3.95, 0.6, 17.16], [2.42, 3.18, 17.16], [5.29, 3.18, 17.97], [1.08, 0.6, 17.97], [3.81, 5.68, 18.03], [4.12, 7.57, 18.84], [3.5, 3.78, 18.84], [3.19, 1.89, 19.64], [1.71, 4.38, 19.7], [5.92, 6.97, 19.7], [3.04, 6.97, 20.51], [4.58, 4.38, 20.51], [0.31, 1.89, 20.57], [0.63, 3.78, 21.38], [1.25, 7.57, 21.38], [0.98, 5.67, 22.18], [4.06, 0.54, 22.53], [2.38, 3.07, 22.35], [5.35, 3.18, 23.1], [1.08, 0.66, 23.04], [3.98, 5.69, 23.07], [4.07, 7.51, 24.02], [3.55, 3.82, 23.85], [3.57, 1.9, 24.9], [1.84, 4.73, 24.53], [5.73, 6.88, 25.21], [2.83, 7.2, 25.63], [4.42, 4.54, 25.6], [0.68, 2.83, 25.85], [6.39, 5.02, 26.19], [5.37, 1.19, 26.44], [4.31, 6.5, 28.26], [4.88, 3.56, 28.26], [1.23, 1.57, 28.23], [4.78, 8.08, 6.76], [4.02, 10.7, 6.87], [5.06, 13.23, 7.92], [5.54, 15.14, 8.55], [4.58, 11.35, 8.6], [4.47, 9.44, 9.46], [2.84, 11.98, 9.52], [7.28, 14.53, 9.49], [4.29, 14.67, 10.13], [5.83, 11.83, 10.18], [1.57, 9.47, 10.38], [7.58, 11.36, 11.21], [0.04, 0.01, 11.18], [7.93, 13.26, 11.97], [5.23, 8.13, 12.08], [3.65, 10.8, 12.07], [6.52, 10.75, 12.86], [2.37, 8.17, 12.83], [5.06, 13.25, 12.95], [5.37, 15.14, 13.75], [4.75, 11.35, 13.75], [4.44, 9.46, 14.56], [2.96, 11.95, 14.62], [7.17, 14.54, 14.62], [4.29, 14.54, 15.43], [5.83, 11.95, 15.43], [1.56, 9.46, 15.49], [1.88, 11.35, 16.29], [2.5, 15.14, 16.29], [2.19, 13.25, 17.1], [5.2, 8.17, 17.16], [3.67, 10.75, 17.16], [6.54, 10.75, 17.97], [2.33, 8.17, 17.97], [5.06, 13.25, 18.03], [5.37, 15.14, 18.84], [4.75, 11.35, 18.84], [4.44, 9.46, 19.64], [2.96, 11.95, 19.7], [7.17, 14.54, 19.7], [4.29, 14.54, 20.51], [5.83, 11.95, 20.51], [1.56, 9.46, 20.57], [1.88, 11.35, 21.38], [2.5, 15.14, 21.38], [2.2, 13.24, 22.24], [5.34, 8.16, 22.52], [3.63, 10.81, 22.39], [6.58, 10.74, 23.09], [2.34, 8.17, 23.08], [5.09, 13.31, 23.38], [2.76, 0.1, 24.06], [4.82, 11.33, 23.96], [4.35, 9.48, 24.8], [3.3, 12.17, 25.15], [6.89, 14.45, 25.37], [1.38, 0.12, 25.62], [6.14, 11.77, 25.54], [2.31, 11.11, 27.75], [7.67, 12.78, 26.52], [7.0, 8.89, 25.93], [3.22, 13.96, 27.74], [6.03, 12.85, 27.87], [2.27, 8.52, 28.23], [5.89, 14.4, 41.24], [0.32, 0.79, 41.24], [3.15, 12.37, 39.95], [5.92, 12.62, 38.93], [4.34, 15.1, 38.92], [4.74, 0.02, 38.1], [7.46, 11.87, 36.62], [4.24, 13.41, 36.62], [4.73, 0.03, 35.2], [1.86, 0.03, 34.29], [5.85, 12.64, 34.3], [2.98, 12.63, 33.39], [5.86, 14.43, 31.97], [0.19, 0.73, 31.98], [3.02, 12.6, 30.52], [5.85, 12.65, 29.77], [3.9, 15.12, 29.54], [4.22, 0.45, 28.96], [3.14, 9.35, 41.24], [5.82, 10.89, 41.24], [6.15, 7.32, 39.95], [3.17, 7.58, 38.93], [7.34, 10.06, 38.92], [4.49, 10.11, 38.1], [4.72, 6.83, 36.62], [1.49, 8.37, 36.62], [4.48, 10.12, 35.2], [7.35, 10.12, 34.29], [3.1, 7.6, 34.3], [5.99, 7.65, 33.44], [3.28, 9.38, 31.95], [5.83, 10.83, 31.95], [6.08, 7.64, 30.53], [3.22, 7.53, 29.68], [2.0, 10.12, 29.53], [5.07, 9.81, 28.71], [6.14, 4.3, 41.24], [3.07, 5.84, 41.24], [3.4, 2.28, 39.95], [0.43, 2.53, 38.93], [4.59, 5.01, 38.92], [1.74, 5.06, 38.1], [1.97, 1.78, 36.62], [4.49, 3.32, 36.62], [1.73, 5.07, 35.2], [4.61, 5.07, 34.29], [6.1, 2.55, 34.3], [3.23, 2.52, 33.46], [6.17, 4.38, 31.98], [3.03, 5.81, 31.96], [3.08, 2.68, 30.61], [6.02, 2.62, 29.75], [4.57, 5.06, 29.66], [1.59, 5.15, 28.78]], "relaxed_positions_A": [[3.53, 0.51, 6.76], [2.77, 3.13, 6.87], [3.81, 5.66, 7.92], [4.29, 7.57, 8.55], [3.33, 3.78, 8.6], [3.22, 1.87, 9.46], [1.59, 4.41, 9.52], [6.03, 6.96, 9.49], [3.03, 7.1, 10.13], [4.58, 4.27, 10.18], [0.32, 1.9, 10.38], [6.33, 3.79, 11.21], [1.29, 7.58, 11.18], [6.68, 5.69, 11.97], [3.98, 0.56, 12.08], [2.4, 3.23, 12.07], [5.27, 3.18, 12.86], [1.12, 0.6, 12.83], [3.81, 5.68, 12.95], [4.12, 7.57, 13.75], [3.5, 3.78, 13.75], [3.19, 1.89, 14.56], [1.71, 4.38, 14.62], [5.92, 6.97, 14.62], [3.04, 6.97, 15.43], [4.58, 4.38, 15.43], [0.31, 1.89, 15.49], [0.63, 3.78, 16.29], [1.25, 7.57, 16.29], [0.94, 5.68, 17.1], [3.95, 0.6, 17.16], [2.42, 3.18, 17.16], [5.29, 3.18, 17.97], [1.08, 0.6, 17.97], [3.81, 5.68, 18.03], [4.12, 7.57, 18.84], [3.5, 3.78, 18.84], [3.19, 1.89, 19.64], [1.71, 4.38, 19.7], [5.92, 6.97, 19.7], [3.04, 6.97, 20.51], [4.58, 4.38, 20.51], [0.31, 1.89, 20.57], [0.63, 3.78, 21.38], [1.25, 7.57, 21.38], [0.97, 5.67, 22.13], [4.04, 0.5, 22.48], [2.4, 3.13, 22.27], [5.3, 3.18, 23.04], [1.13, 0.65, 22.99], [3.99, 5.67, 23.02], [4.11, 7.46, 24.04], [3.52, 3.82, 23.87], [3.53, 1.91, 24.83], [1.79, 4.77, 24.46], [5.79, 6.86, 25.16], [2.87, 7.15, 25.62], [4.41, 4.58, 25.58], [0.67, 2.84, 25.73], [6.4, 4.99, 26.2], [5.42, 1.2, 26.48], [4.33, 6.5, 28.24], [4.88, 3.57, 28.24], [1.22, 1.6, 28.18], [4.78, 8.08, 6.76], [4.02, 10.7, 6.87], [5.06, 13.23, 7.92], [5.54, 15.14, 8.55], [4.58, 11.35, 8.6], [4.47, 9.44, 9.46], [2.84, 11.98, 9.52], [7.28, 14.53, 9.49], [4.29, 14.67, 10.13], [5.83, 11.83, 10.18], [1.57, 9.47, 10.38], [7.58, 11.36, 11.21], [0.04, 0.01, 11.18], [7.93, 13.26, 11.97], [5.23, 8.13, 12.08], [3.65, 10.8, 12.07], [6.52, 10.75, 12.86], [2.37, 8.17, 12.83], [5.06, 13.25, 12.95], [5.37, 15.14, 13.75], [4.75, 11.35, 13.75], [4.44, 9.46, 14.56], [2.96, 11.95, 14.62], [7.17, 14.54, 14.62], [4.29, 14.54, 15.43], [5.83, 11.95, 15.43], [1.56, 9.46, 15.49], [1.88, 11.35, 16.29], [2.5, 15.14, 16.29], [2.19, 13.25, 17.1], [5.2, 8.17, 17.16], [3.67, 10.75, 17.16], [6.54, 10.75, 17.97], [2.33, 8.17, 17.97], [5.06, 13.25, 18.03], [5.37, 15.14, 18.84], [4.75, 11.35, 18.84], [4.44, 9.46, 19.64], [2.96, 11.95, 19.7], [7.17, 14.54, 19.7], [4.29, 14.54, 20.51], [5.83, 11.95, 20.51], [1.56, 9.46, 20.57], [1.88, 11.35, 21.38], [2.5, 15.14, 21.38], [2.2, 13.24, 22.19], [5.31, 8.14, 22.46], [3.63, 10.82, 22.37], [6.53, 10.73, 23.02], [2.39, 8.13, 23.03], [5.07, 13.28, 23.33], [2.78, 0.06, 24.08], [4.8, 11.33, 24.0], [4.34, 9.45, 24.77], [3.26, 12.16, 25.15], [6.88, 14.4, 25.34], [1.38, 0.11, 25.59], [6.15, 11.75, 25.53], [2.34, 11.07, 27.71], [7.66, 12.78, 26.56], [7.13, 8.9, 25.89], [3.21, 13.96, 27.75], [6.03, 12.81, 27.9], [2.24, 8.48, 28.15], [5.86, 14.41, 41.25], [0.28, 0.81, 41.24], [3.11, 12.39, 39.95], [5.89, 12.64, 38.93], [4.31, 15.12, 38.92], [4.7, 0.04, 38.1], [7.43, 11.89, 36.62], [4.21, 13.43, 36.63], [4.7, 0.04, 35.2], [1.82, 0.05, 34.29], [5.82, 12.66, 34.3], [2.96, 12.64, 33.38], [5.82, 14.48, 31.97], [0.2, 0.77, 31.99], [2.95, 12.61, 30.5], [5.8, 12.59, 29.83], [3.9, 15.16, 29.54], [4.17, 0.44, 28.98], [3.11, 9.37, 41.25], [5.78, 10.9, 41.24], [6.11, 7.34, 39.95], [3.14, 7.59, 38.93], [7.3, 10.07, 38.92], [4.46, 10.13, 38.1], [4.68, 6.84, 36.62], [1.46, 8.39, 36.63], [4.45, 10.14, 35.2], [7.32, 10.14, 34.29], [3.07, 7.61, 34.3], [5.95, 7.65, 33.43], [3.21, 9.39, 31.97], [5.77, 10.85, 32.01], [6.07, 7.62, 30.54], [3.22, 7.56, 29.65], [1.97, 10.08, 29.48], [5.03, 9.82, 28.78], [6.1, 4.32, 41.25], [3.03, 5.86, 41.24], [3.36, 2.3, 39.95], [0.39, 2.55, 38.93], [4.56, 5.03, 38.92], [1.71, 5.08, 38.1], [1.93, 1.8, 36.62], [4.46, 3.34, 36.63], [1.7, 5.09, 35.2], [4.57, 5.09, 34.29], [6.07, 2.57, 34.3], [3.19, 2.55, 33.46], [6.14, 4.37, 31.99], [3.01, 5.85, 31.96], [3.06, 2.69, 30.61], [6.01, 2.63, 29.74], [4.59, 5.07, 29.66], [1.63, 5.13, 28.78]], "largest_force_eV_per_A": 0.068}, "notes_on_the_results": {"warnings": ["Alone, the slab of InF₃ has states deep in its gap, as a face that isn't fully reconstructed does. Its bare levels, the dipole and the work may therefore be far from a real surface's, and so may the line-up where the crystals hardly bond.", "The Fermi level has reached r²SCAN's own conduction band, whose carriers hold it back, so the barriers are less sure. The edges are read just behind the relaxed atoms.", "The joined cell has rearranged, moving an atom of F in InF₃ by 2.7 Å, and another search could end elsewhere.", "The crystals have begun to react or mix, and the values include that. These atoms have lost at least half of their shortest bonds to their own crystal, and are bonded to the other: 4 F of InF₃ (from In to Ti).", "Alone, the slab of InF₃ has rearranged, moving an atom of F by 2.0 Å. Its bare levels are that slab's, and the work is measured against it.", "The calculated cell of InF₃ differs in shape from its measured one by over 5%, so the fit and the strains may not be the real crystal's."]}, "run_times": ["structure search with the learned potential PET-MAD and D3 (182 atoms): 611 s on 16 vCPUs (AMD EPYC).", "r²SCAN+rVV10 potentials and edges of a bulk crystal in our DFT code (8 atoms): 10 s on 16 vCPUs (AMD EPYC).", "HSE06 band edges of a bulk crystal in our DFT code (8 atoms): 8 s on 16 vCPUs (Intel Xeon).", "r²SCAN+rVV10 relaxation of a slab in our DFT code, 3 runs (54 to 182 atoms): 224 to 927 s each on 16 vCPUs (Intel Xeon).", "r²SCAN+rVV10 single point of a slab in our DFT code, 3 runs (54 to 182 atoms): 58 to 801 s each on 16 vCPUs (Intel Xeon)."]}